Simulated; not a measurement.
{"reaction": "Sc(OEt)3 → Sc(OEt)2 + OEt", "what": "Loss of OEt from triethoxoscandium as a radical, in the gas", "ligands": {"OEt": "ethoxo"}, "about": "Each species is calculated as one uncharged molecule in vacuum, in its lowest form found, whatever its form in a real solid, liquid or vapour. Molecules are chosen to fill series, and some have never been made.", "series": ["Loss of OEt from M(OEt)3 as a radical, in the gas", "Loss of X from ScX3 as a radical, in the gas", "Loss of OEt from Sc(OEt)Z2 as a radical, in the gas"], "method": {"program": "The DFT code, in Gaussian basis sets, with all electrons and scalar relativity (X2C).", "structures": "Shapes, conformers and spins were searched with the learned potential OrbMol-v2. The lowest few of each spin were then relaxed in PBE0-D3(BJ), which also gave the harmonic vibrations. That used x2c-TZVPPall on C and H, and the energies' basis on other atoms.", "energies": "Single points on those structures, each with a search for lower electronic states, in x2c-TZVPPall (quadruple zeta from K on) with added diffuse functions, and with no counterpoise correction. Open shells are unrestricted, and so is a singlet where that lowers it. Each species has the spin that is lowest in ωB97M-V, which is the main method. ωB97M(2) is a double hybrid. Its second-order term can fail badly for a partly filled d shell, above all in the first row.", "CCSD(T)": "On restricted Hartree–Fock orbitals, in x2c-TZVPPall, plus MP2's change on going to x2c-QZVPPall with added diffuse functions. Hf to Hg instead have cc-pwCVTZ-PP and cc-pwCVQZ-PP, with core potentials. The valence is correlated, with any shells just under it, and the rest is frozen. It isn't extrapolated to a complete basis.", "thermal_terms": "An ideal gas at 1 bar, of rigid rotors with PBE0-D3(BJ)'s unscaled harmonic vibrations. The entropy of modes under about 100 cm⁻¹ is damped by Grimme's formula. Only one conformer counts, so entropies and free energies of floppy molecules are rough. All the methods share these terms, and the spin–orbit shift.", "charges_and_bond_orders": "Intrinsic charges and spin populations come from the DFT code's own form of intrinsic atomic orbitals, and bond orders are Wiberg–Mayer indices in similar orbitals.", "spin_orbit_coupling": "Only degenerate radicals' first-order lowering is counted, from their PBE0 orbitals, or for a free atom from the DFT code's built-in PBE atom."}, "check_against_measurements": "This reaction counts as unchecked, as the check had too few cases like it. On 30 measured transition metals' bond enthalpies (nearly all to F, Cl or methyl, and none of them to Zr or Hf), ωB97M-V is off by a mean of 18 kJ/mol (4.8%), and passes the marks that were set beforehand.", "check_of_the_search": "Of 139 random reactions that were searched again, with 2.5 times the effort and other random starts, 0 of 263 species and 2 of 32 saddles came out over 4 kJ/mol lower. The largest fall in a barrier was 41 kJ/mol (13%). The reaction enthalpies moved by a mean of 0.1 kJ/mol (0.04%). That leaves out 1 whose repeat hadn't ended.", "products_less_reactants": {"enthalpy_at_298_K_kJ_per_mol": {"ωB97M-V": 467.4, "PBE0-D3(BJ)": 448.0, "r²SCAN-D4": 448.5, "ωB97M(2)": 467.4, "CCSD(T)": 487.3}, "agreement": "The 5 values agree on its sign. They span 39 kJ/mol, or 8% of ωB97M-V's.", "its_parts_kJ_per_mol": {"ωB97M-V electronic energy": 480.6, "spin–orbit shift": 0.0, "PBE0-D3(BJ) zero-point energy": -13.4, "heating to 298 K": 0.2}, "PBE0-D3(BJ)_entropy_at_298_K_J_per_mol_K": 160, "ωB97M-V_Gibbs_energy_at_1_bar_kJ_per_mol": {"298 K": 420, "500 K": 384, "700 K": 348}, "D3(BJ)_dispersion's_part_of_PBE0's_value_kJ_per_mol": 5.0}, "the_broken_bond_in_PBE0-D3(BJ)": {"ligand": "OEt", "distances_Å": {"Sc–O": 1.873}, "bond_order": 0.89, "relaxed_force_constant_N_per_m": 343, "ligand's_intrinsic_charge_e": -0.47, "ligand's_Bader_charge_e": -0.7, "electronic_energy_to_part_the_unrelaxed_fragments_kJ_per_mol": 473, "their_relaxation_afterwards_kJ_per_mol": {"the rest": -7, "the ligand": -5}}, "ceilings_on_the_rate": {"method": "A rough ceiling, as no path was searched: the equilibrium constant, times the rate at which the two products would rejoin if every collision of hard spheres 5 Å across did so, and at most kT/h. A barrier to rejoining, a change of spin or the need to line up makes the real rate lower, perhaps by powers of ten. It's the forward rate alone, in the high-pressure limit, so a small molecule at a reactor's pressure can be far slower, and a surface far faster. The rates aren't checked against measurements, and an error of 10 kJ/mol changes one 8-fold at 300 °C. The methods share their entropies, whose error can be tenfold too, and isn't in the spread.", "200 °C": {"log10_of_the_rate_per_s": {"ωB97M-V": -33.1, "PBE0-D3(BJ)": -31.0, "r²SCAN-D4": -31.0, "ωB97M(2)": -33.1, "CCSD(T)": -35.3}, "spread_across_methods_in_powers_of_ten": 4.3, "in_ωB97M-V": {"set_by": "the products' parting", "ΔH_kJ_per_mol": 466, "log10_of_the_prefactor_of_exp(−ΔH/RT)_per_s": 18.3}}, "300 °C": {"log10_of_the_rate_per_s": {"ωB97M-V": -24.0, "PBE0-D3(BJ)": -22.3, "r²SCAN-D4": -22.3, "ωB97M(2)": -24.1, "CCSD(T)": -25.9}, "spread_across_methods_in_powers_of_ten": 3.6, "in_ωB97M-V": {"set_by": "the products' parting", "ΔH_kJ_per_mol": 465, "log10_of_the_prefactor_of_exp(−ΔH/RT)_per_s": 18.4}}, "400 °C": {"log10_of_the_rate_per_s": {"ωB97M-V": -17.7, "PBE0-D3(BJ)": -16.2, "r²SCAN-D4": -16.2, "ωB97M(2)": -17.7, "CCSD(T)": -19.2}, "spread_across_methods_in_powers_of_ten": 3.1, "in_ωB97M-V": {"set_by": "the products' parting", "ΔH_kJ_per_mol": 464, "log10_of_the_prefactor_of_exp(−ΔH/RT)_per_s": 18.4}}}, "species": [{"species": "Sc(OEt)3", "name": "triethoxoscandium", "formula": "C6H15O3Sc", "spin": "singlet", "starts_relaxed": {"by the learned potential": 48, "by DFT, until clearly higher": 3}, "in_PBE0-D3(BJ)": {"bonds_to_the_centre": [{"ligand": "OEt", "count": 3, "distances_Å": {"Sc–O": 1.873}, "bond_order": 0.89, "relaxed_force_constant_N_per_m": 343, "ligand's_intrinsic_charge_e": -0.47}], "angles_degrees": {"O–Sc–O": [120]}, "centre's_charge_e": {"intrinsic": 1.42, "Bader": 2.1}, "dipole_moment_D": 0.18, "highest_filled_level_eV": -7.16, "orbital_gap_eV": 5.85, "zero_point_energy_kJ_per_mol": 549.8, "entropy_at_298_K_J_per_mol_K": 547, "strongest_harmonic_infrared_bands_[cm⁻¹,km/mol]": [[589, 374], [938, 134], [1206, 1587], [2989, 310], [3122, 218]], "atoms_Å": "Sc 0.000 0.000 0.000; C 1.362 -1.566 3.470; C -0.042 -1.469 2.908; O -0.057 -0.845 1.670; H 1.356 -2.053 4.447; H 1.798 -0.571 3.583; H 2.003 -2.146 2.802; H -0.474 -2.476 2.823; H -0.677 -0.912 3.609; C 2.281 2.844 -1.710; C 1.504 2.858 -0.409; O 0.850 1.656 -0.188; H 2.782 3.800 -1.873; H 3.040 2.058 -1.694; H 1.612 2.655 -2.552; H 0.772 3.676 -0.430; H 2.186 3.069 0.426; C -0.832 -0.519 -3.886; C -1.251 -1.344 -2.687; O -0.752 -0.828 -1.501; H 0.256 -0.490 -3.970; H -1.193 0.507 -3.790; H -1.237 -0.941 -4.809; H -0.905 -2.379 -2.812; H -2.348 -1.388 -2.635"}}, {"species": "Sc(OEt)2", "name": "diethoxoscandium", "formula": "C4H10O2Sc", "spin": "doublet", "⟨S²⟩_in_ωB97M-V": 0.75, "starts_relaxed": {"by the learned potential": 40, "by DFT, until clearly higher": 3}, "in_PBE0-D3(BJ)": {"bonds_to_the_centre": [{"ligand": "OEt", "count": 2, "distances_Å": {"Sc–O": 1.842}, "bond_order": 1.0, "relaxed_force_constant_N_per_m": 356, "ligand's_intrinsic_charge_e": -0.42}], "angles_degrees": {"O–Sc–O": [124]}, "centre's_charge_e": {"intrinsic": 0.84, "Bader": 1.39}, "centre's_intrinsic_spin_population": 1.01, "dipole_moment_D": 0.66, "highest_filled_level_eV": -4.16, "orbital_gap_eV": 2.67, "zero_point_energy_kJ_per_mol": 367.2, "entropy_at_298_K_J_per_mol_K": 428, "strongest_harmonic_infrared_bands_[cm⁻¹,km/mol]": [[583, 91], [1193, 499], [1227, 395], [3005, 180], [3125, 132]], "atoms_Å": "Sc 0.000 0.000 0.000; C 3.107 -2.118 -0.807; C 1.726 -2.655 -0.496; O 0.810 -1.634 -0.264; H 3.482 -1.517 0.024; H 3.082 -1.489 -1.699; H 3.809 -2.936 -0.984; H 1.769 -3.306 0.385; H 1.371 -3.273 -1.330; C 3.267 2.029 -0.010; C 1.867 2.605 -0.030; O 0.895 1.610 0.013; H 4.013 2.827 -0.046; H 3.430 1.448 0.900; H 3.425 1.372 -0.867; H 1.729 3.279 0.824; H 1.725 3.207 -0.936"}}, {"species": "OEt", "name": "ethoxyl radical", "formula": "C2H5O", "smiles": "CC[O]", "spin": "doublet", "⟨S²⟩_in_ωB97M-V": 0.754}], "run_times": ["search over shapes, conformers and spins, with the learned potential OrbMol-v2, 3 runs (8 to 25 atoms): 22 to 222 s each on 4 vCPUs (AMD EPYC).", "PBE0-D3(BJ) relaxations and vibrations, in the DFT code, 2 runs (17 to 25 atoms): 492 to 652 s each on 8 vCPUs (AMD EPYC).", "single points in four functionals, with PBE0's charges and bond orders, in the DFT code, 2 runs (17 to 25 atoms): 225 to 295 s each on 8 vCPUs (AMD EPYC).", "PBE0-D3(BJ) relaxations and vibrations, in the DFT code (8 atoms): 45 s on 4 vCPUs (AMD EPYC).", "single points in four functionals, with PBE0's charges and bond orders, in the DFT code (8 atoms): 31 s on 4 vCPUs (AMD EPYC).", "CCSD(T) in a triple-zeta basis, and MP2 in a quadruple-zeta one, in the DFT code (25 atoms): 36 s on one H100.", "CCSD(T) in a triple-zeta basis, and MP2 in a quadruple-zeta one, in the DFT code, in which at least one calculation stopped for want of memory (17 atoms): 194 s on 16 vCPUs (AMD EPYC).", "CCSD(T) in a triple-zeta basis, and MP2 in a quadruple-zeta one, in the DFT code (17 atoms): 1,085 s on 32 vCPUs (AMD EPYC).", "CCSD(T) in a triple-zeta basis, and MP2 in a quadruple-zeta one, in the DFT code (8 atoms): 27 s on 8 vCPUs (AMD EPYC).", "PBE0-D3(BJ) single points of the two unrelaxed fragments, in the DFT code (17 atoms): 13 s on 8 vCPUs (AMD EPYC)."]}